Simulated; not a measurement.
{"formula": "SrAl2(PO4)2F2", "space_group": "P2_12_12_1", "property": "refractive index and optical absorption", "method": {"name": "r²SCAN by independent particles, moved to HSE06's gap, without excitons, local fields, phonons or spin–orbit coupling", "program": "dft", "known_error": "In our tests on 54 crystals with direct gaps over 1.2 eV, it missed the refractive index measured below the gap by 3% on average, while Abbe numbers were about a quarter too high, and absorption near the edge was often only half the measured."}, "notes": ["The onsets share the error of HSE06's gap. In our tests on 19 crystals other than halides to which it gave over 6 eV, HSE06 missed the measured gap, mostly an edge of absorption, by 0.65 eV on average, and was usually too narrow.", "The remaining notes are on the crystal's structure and ground state.", "The gap in r²SCAN is typically 20 to 30% too narrow, by our tests."], "values": {"refractive_index_at_long_wavelengths": 1.58, "electronic_permittivity": 2.51, "refractive_index_at_589_nm": 1.59, "refractive_index_at_589_nm_by_polarisation": {"along a": 1.58, "along b": 1.6, "along c": 1.6}, "birefringence_at_long_wavelengths": 0.025, "birefringence_at_589_nm": 0.025, "abbe_number": 94, "onset_of_direct_absorption_at_1_per_μm_eV": 8.27, "onset_above_band_gap_eV": 0.78, "onset_of_direct_absorption_at_10_per_μm_eV": 9.29, "direct_absorption_at_589_nm_per_μm": 0, "efficiency_of_an_ideal_solar_cell_0.5_μm_thick_by_direct_absorption_percent": 0.0}, "structure": {"cell": {"a": 4.668, "b": 12.029, "c": 12.206}, "sites": [["Sr", "4a", 0.2473, 0.0042, 0.2633], ["Al", "4a", 0.0054, 0.1439, 0.5021], ["Al", "4a", 0.2475, 0.2499, 0.1067], ["P", "4a", 0.0278, 0.5345, 0.4993], ["P", "4a", 0.2459, 0.2599, 0.7165], ["O", "4a", 0.0118, 0.8058, 0.7188], ["O", "4a", 0.0324, 0.7936, 0.2933], ["O", "4a", 0.092, 0.1055, 0.0948], ["O", "4a", 0.0983, 0.6045, 0.6026], ["O", "4a", 0.1305, 0.6424, 0.1494], ["O", "4a", 0.1506, 0.1618, 0.644], ["O", "4a", 0.2003, 0.9518, 0.9593], ["O", "4a", 0.214, 0.5262, 0.9528], ["F", "4a", 0.0165, 0.2919, 0.9937], ["F", "4a", 0.2145, 0.2632, 0.4614]], "relaxed_in": "r²SCAN", "starting_structure": "a measured one from the Crystallography Open Database"}, "ground_state": {"method": "r²SCAN", "program": "dft", "energy_above_hull_meV_per_atom": 0, "magnetic_order": "none"}, "notes_on_the_results": {"notes": ["Every transition is moved up by 1.18 eV, which makes the least direct gap 7.52 eV, as in HSE06. The band gap in HSE06 is 7.49 eV, and without phonons nothing is absorbed between the two.", "The transition across r²SCAN's least direct gap, at Γ, is weak: its Kane energy 2|p|²/m is 0.01 eV, as a mean over polarisations (0.04 along a, 0.00 along b and 0.00 along c). That is summed over the 2 transitions within about 0.03 eV of the lowest. The first transition at that point whose mean Kane energy is 1 eV or more lies 1.23 eV higher.", "Direct absorption that is under 1 per μm, but can still matter in a thick piece, begins at the least direct gap of 7.52 eV.", "Some polarisation reaches 1 per μm at 8.16 eV, and at 8.57 eV all of them do, a spread of 0.41 eV. By axis, it is first reached at 8.57 eV along a, 8.16 eV along b and 8.33 eV along c.", "Up to 15 eV, the mean ε₂, smoothed, has a peak of 3.2 at 12.3 eV."]}, "run_times": {"this_property": ["HSE06 single point with band energies (60 atoms, 8 k-points, bands at 4 k-points): 55 s on 32 vCPUs (AMD EPYC).", "r²SCAN single point with independent-particle optics, 2 runs (60 atoms, 24 k-points): 47 s (1 k-point for the optics, 131 empty bands) and 14 min (187 empty bands) on 16 vCPUs (AMD EPYC).", "Together these used 4.5 vCPU-hours."]}}